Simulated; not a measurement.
{"property": "capture of carriers at a defect's level", "host": "monoclinic HfO₂", "formula": "HfO2", "space_group": "P2_1/c", "defect": "Al on a site of Hf next to an interstitial H", "symbol": "Al_Hf–H_i", "level": "(-1/-2)", "method": "Every value is calculated by DFT, and not measured, in our plane-wave PAW DFT code. Each is under its method's name: the screened hybrid HSE06; DD-r²SCAN, which is r²SCAN with a share of 1/ε∞ = 0.22 of unscreened exact exchange; the middle-range hybrid HISS; or plain r²SCAN, whose gap is too narrow. The cell has 144 sites, on r²SCAN's lattice, with one mean-value k-point and smooth cutoffs centred on 510 eV (HSE06 and HISS) and 540 eV (DD-r²SCAN and r²SCAN). Each charge's start came from a search of many sites, shapes and spins in r²SCAN and HSE06, on an earlier build. HSE06 relaxed those starts. To find two states that a downhill path joins, one charge's structure is then given the other charge and relaxed. Each method relaxed both states at those spins, and followed each along the line through the minima, with closed shells kept unpolarised. Lower electronic states were searched for at both minima's structures, and not at the other points. The points take a looser SCF tolerance than the default, which moved a test's energy by under 0.2 meV. Where the carrier leaves its orbital on the defect, the difference of the two curves is extended as a straight line. Levels have Kumagai and Oba's correction (Phys. Rev. B 89, 195205), and count from that method's own band edges. The ions beyond the cell are added, as a second vibration that a point charge displaces, to the relaxation energies, Huang–Rhys factors, light, barriers and cross-sections. Cross-sections follow Alkauskas, Yan and Van de Walle (Phys. Rev. B 90, 075202), on each method's anharmonic curves. All take HSE06's electron–phonon coupling with the bands within 26 meV of the edge, uncorrected for the cell's charge, and a point charge's Sommerfeld factor at HSE06's harmonic mean mass. That analysis is by our own code. There is no spin–orbit coupling, dispersion term, vibrational entropy or narrowing of the gap by vibrations.", "lab_check": {"result": "This kind missed most of the marks that were set before it was compared with measurements. Only its levels passed. The figures are HSE06's, mostly for Si, Ge and GaN, and no gate oxide or silicon nitride was checked.", "levels": "Passed in HSE06 and DD-r²SCAN, and missed in the other two. 55 of 57 were found, and missed by 0.13 eV on average (10% of the gap), and by up to 0.67. DD-r²SCAN's missed by 0.13, HISS's by 0.18 and r²SCAN's by 0.28. Differences within a host missed by 0.14 eV, which is 90% of their mean size, though those over 0.2 eV had the right sign in 93% of pairs. The only three in oxides (Ga₂O₃ and ZnO) were all about 0.4 eV too shallow (34 to 71% of their depth). HSE06's gaps of GaN and AlN are 8% too narrow, and the other hybrids' 5 to 16% too wide. Oxides' gaps may be further off.", "relaxation_energies": "Missed. 20 were too large by 0.17 eV on average (53% of the measured mean), as an offset and not a factor, and the other hybrids' were larger still. In GaN about 0.07 eV of that comes from how the measured ones are defined. Changes within a host were good to 28%, and those over 0.1 eV had the right sign in 96% of pairs. Ten phonon energies were 37% too low, largely as they leave out the ions beyond the cell.", "light": "Missed. All 16 energies were too low, by 0.45 eV on average (17%; DD-r²SCAN's missed by 12% and HISS's by 11%) and by up to 1.3 in ZnO, though changes over 0.2 eV within a host all had the right sign. Ten widths in GaN were within 11% on average, but their order was unreliable.", "cross_sections": "Missed badly. 30 of 44 got a value. The 16 that release under three times their relaxation energy were off by a median factor of 10, and by up to 10⁵. The other 14 were off by a median factor of about 6,000, and by up to 10¹⁰ or more, nearly all too low, as were all 7 at attractive centres.", "barriers": "Missed. The cross-sections' own had a value for only 11, which missed by 0.02 eV on average, or as much as their size. Of the 16 classical barriers on the curves, 8 were under 0.1 eV, and the rest were 0.12 to 2.3 eV. So a high barrier or a small cross-section here doesn't show that the real capture is slow."}, "known_error": "A random sample, of 69 levels of 25 defects, was repeated in HSE06 in a cell about twice as large, at one k-point. In gaps over 2 eV the levels moved by 0.3% of the gap on average, the relaxation energies by 1.5% of their mean and the barriers by 5% of theirs. In narrower gaps those were 1.3%, 7% and 27%, the last mostly in a few cases. Cross-sections typically moved under twofold, but at worst by over 10⁵ (in Ge). By the later, fuller set of those repeats, about one in nine distances between the minima, and one in seven Huang–Rhys factors, moved by 10% or more. Searching 26 crossings in all coordinates changed their barriers by about 20% of their mean, and lowered 5 by over 0.1 eV. In a small cell, VASP's HSE06 repeated 172 sums of the two relaxation energies to 0.3% of their mean in the wider gaps, and to 0.5% in the narrower. In one more it ended in another electronic state, and was 55% higher. A barrier that rests on an extended curve is rough. Searching 61 defects again, with three times the random moves, found a lower state at 7 of their 183 stable charges (4%).", "definitions": "Q is the mass-weighted distance along the straight line from the higher charge's minimum (x = 0) to the lower's (x = 1). A charge's relaxation energy is its energy at the other's structure above its own minimum. Its phonon energy is from the cell's curvature along Q about that minimum, and its Huang–Rhys factor counts the phonons in its relaxation. A barrier on the curves is the least classical energy at which the two states meet, with the carrier at its band's edge. Tunnelling or a crossing off the line can make a real activation energy far lower, and a repulsive centre's field adds to it. Marcus's is (released − λ)²/4λ, for the mean relaxation energy λ, where the two are within twofold. A capture is inverted if it releases more than the final charge's relaxation energy. Light's energies are vertical ones, between the level and that band's edge. They're given where they lie in the gap and both charges keep the carrier on the defect, and don't show that it glows. A width is at half height, for a Gaussian. It takes one vibration along the line for all those in the cell, and so is narrower than they would give wherever soft and stiff ones both take part. A cross-section is for direct capture by many phonons alone, into one final structure, and is the coefficient over √(3kT/m), with the density-of-states mass. It leaves out capture through excited or hydrogen-like states, other vibrations, Auger capture and light, so a real one can be far larger. The carrier is taken to be in its band, though many oxides trap holes by themselves. A host's atom between the sites, with an empty site beside it, has sometimes just swung aside by about 1 Å, with its bonds whole. A small v is a vacancy.", "notes_with_values_in_HSE06_unless_they_name_another_method": ["In this host HSE06 traps a hole with no defect, about 0.11 eV from its band's edge. So a defect binds one only by as much as its level is deeper than that.", "Some of these results are doubtful; see the notes after them."], "band_gap_eV": {"HSE06": 5.72, "DD-r²SCAN": 6.58, "HISS": 6.58, "r²SCAN": 4.59}, "level_above_valence_band_eV": {"HSE06": 2.73, "DD-r²SCAN": 3.26, "HISS": 3.36, "r²SCAN": 2.05}, "distance_between_the_minima_u½Å": {"HSE06": 3.67, "DD-r²SCAN": 3.71, "HISS": 3.75, "r²SCAN": 3.67}, "longest_move_of_an_atom_Å": {"HSE06": 0.68, "DD-r²SCAN": 0.69, "HISS": 0.75, "r²SCAN": 0.65}, "part_of_each_relaxation_energy_from_ions_beyond_the_cell_eV": 0.28, "states": [{"charge": -1, "net_spin_μB": 1, "structure_in_HSE06": "One H lies between the sites, with 3 O at 1.88 to 2.25 Å and 1 Hf at 2.17 Å. One Al lies on a 7-fold site of Hf, with 6 O at 1.85 to 2.18 Å. Those two atoms are 4.23 Å apart.", "relaxation_energy_eV": {"HSE06": 1.62, "DD-r²SCAN": 1.73, "HISS": 1.84, "r²SCAN": 1.47}, "phonon_energy_meV": {"HSE06": 29, "DD-r²SCAN": 30, "HISS": 31, "r²SCAN": 28}, "Huang_Rhys_factor": {"HSE06": 49.0, "DD-r²SCAN": 52.0, "HISS": 54.0, "r²SCAN": 46.0}}, {"charge": -2, "net_spin_μB": 0, "structure_in_HSE06": "One H lies between the sites, with 3 Hf at 2.07 to 2.18 Å and 5 O at 2.11 to 2.44 Å. One Al lies on a 7-fold site of Hf, with 6 O at 1.84 to 2.26 Å. Those two atoms are 4.04 Å apart.", "relaxation_energy_eV": {"HSE06": 1.97, "DD-r²SCAN": 2.03, "HISS": 2.11, "r²SCAN": 1.87}, "phonon_energy_meV": {"HSE06": 40, "DD-r²SCAN": 40, "HISS": 42, "r²SCAN": 38}, "Huang_Rhys_factor": {"HSE06": 46.0, "DD-r²SCAN": 47.0, "HISS": 47.0, "r²SCAN": 45.0}}], "electron_capture": {"reaction": "Al_Hf–H_i(-1) + e⁻ → Al_Hf–H_i(-2)", "centre": "repulsive", "energy_released_eV": {"HSE06": 2.99, "DD-r²SCAN": 3.32, "HISS": 3.22, "r²SCAN": 2.54}, "barrier_on_the_curves_eV": {"r²SCAN": 0.09}, "Marcus's_barrier_eV": {"HSE06": 0.2, "DD-r²SCAN": 0.28, "HISS": 0.2, "r²SCAN": 0.11}, "emitted_light_eV": {"HSE06": 1.01, "DD-r²SCAN": 1.3, "HISS": 1.11, "r²SCAN": 0.67}, "its_width_at_0_K_eV": {"HSE06": 0.59, "DD-r²SCAN": 0.59, "HISS": 0.6}, "absorbed_light_that_frees_the_carrier_eV": {"HSE06": 4.6, "DD-r²SCAN": 5.06, "HISS": 5.06, "r²SCAN": 4.01}, "doubts_on_the_cross_section": "With the coupling at Al_Hf–H_i(-1) instead, HSE06 gives 6.2e-20 cm².", "direct_multiphonon_cross_section_at_300_K_cm²": {"HSE06": 4.4e-21, "DD-r²SCAN": 1.8e-22, "HISS": 1.9e-21, "r²SCAN": 6.6e-20}, "its_range_among_the_hybrids_in_decades": 1.4, "in_HSE06": {"coupling_eV_per_u½Å": 0.0015, "coupling_taken_at": "Al_Hf–H_i(-2)", "Sommerfeld_factor_at_300_K": 0.009, "coefficient_at_300_K_cm³_per_s": 4.1e-14, "cross_section_cm²": {"150 K": 2.9e-22, "450 K": 2.3e-20}, "its_activation_energy_near_300_K_eV": 0.11}}, "hole_capture": {"reaction": "Al_Hf–H_i(-2) + h⁺ → Al_Hf–H_i(-1)", "centre": "attractive", "energy_released_eV": {"HSE06": 2.73, "DD-r²SCAN": 3.26, "HISS": 3.36, "r²SCAN": 2.05}, "barrier_rests_on_an_extended_curve_in": "HSE06 and r²SCAN", "Marcus's_barrier_eV": {"HSE06": 0.12, "DD-r²SCAN": 0.25, "HISS": 0.24, "r²SCAN": 0.02}, "emitted_light_eV": {"HSE06": 1.12, "DD-r²SCAN": 1.52, "HISS": 1.51, "r²SCAN": 0.58}, "its_width_at_0_K_eV": {"HSE06": 0.55, "DD-r²SCAN": 0.56, "HISS": 0.58}, "absorbed_light_that_frees_the_carrier_eV": {"HSE06": 4.71, "DD-r²SCAN": 5.28, "HISS": 5.47, "r²SCAN": 3.91}, "doubts_on_the_cross_section": "With the coupling at Al_Hf–H_i(-2) instead, HSE06 gives 3.4e-18 cm². An attractive centre often captures much faster through its hydrogen-like states. A value over 1.4e-14 cm² passes what s-wave scattering allows at 300 K, so it only shows that the capture is very fast.", "direct_multiphonon_cross_section_at_300_K_cm²": {"HSE06": 1.6e-16, "DD-r²SCAN": 7.7e-19, "HISS": 1.7e-18, "r²SCAN": 3.2e-14}, "its_range_among_the_hybrids_in_decades": 2.3, "in_HSE06": {"coupling_eV_per_u½Å": 0.015, "coupling_taken_at": "Al_Hf–H_i(-1)", "Sommerfeld_factor_at_300_K": 30.0, "coefficient_at_300_K_cm³_per_s": 1e-09, "cross_section_cm²": {"150 K": 1.1e-16, "450 K": 3.2e-16}, "its_activation_energy_near_300_K_eV": 0.04}}, "agreement_between_methods": {"the_level_lies": {"in the gap's lower half": "HSE06, DD-r²SCAN and r²SCAN", "in the gap's upper half": "HISS"}, "the_lower_barrier_on_the_curves_is": {"the electron's": "HSE06, DD-r²SCAN and HISS", "neither, within 0.05 eV or both too high": "r²SCAN"}, "the_electron's_capture_is": {"inverted": "HSE06, DD-r²SCAN, HISS and r²SCAN"}, "the_hole's_capture_is": {"inverted": "HSE06, DD-r²SCAN, HISS and r²SCAN"}, "range_of_λ_among_the_hybrids_as_percent_of_its_mean": 10}, "atoms_in_HSE06": {"orbital_that_takes_the_carrier": "By Löwdin's projections at x = 0.5 and one k-point, which can make like atoms differ, it has 40% on H1 (mostly s), 11% on O2 (mostly p), 10% on Hf1 (mostly d) and 6% on O10 (mostly p), and 2% on the half of the atoms that is furthest from the defect.", "bonds_and_near_distances_that_change_most_Å_from_-1_to_-2": ["Hf3–H1 2.883 → 2.184", "Hf2–H1 2.563 → 2.068", "Hf4–O10 2.227 → 2.064", "O12–Hf2 2.224 → 2.335", "O13–Hf2 2.154 → 2.257", "O8–Al1 2.180 → 2.258"], "columns": "atom | place at x = 0, in Å from the defect's middle | move to x = 1, in Å | moments at x = 0 and 1, in μB | Bader charges likewise", "nearest_atoms": ["H1 | 1.62 -1.18 -0.67 | -0.59 -0.26 -0.21 | 0.40 0.00 | -0.04 -0.54", "Al1 | -1.62 1.18 0.67 | -0.02 -0.03 0.01 | 0.01 0.00 | 2.59 2.58", "O1 | -3.15 2.22 0.55 | 0.01 -0.01 0.00 | 0.00 0.00 | -1.46 -1.47", "O2 | 2.41 -2.16 -2.07 | 0.14 -0.13 -0.15 | 0.12 0.00 | -1.33 -1.35", "O3 | -2.54 -0.26 1.56 | -0.02 -0.01 0.01 | 0.00 0.00 | -1.47 -1.47", "O4 | -2.25 0.50 -1.03 | 0.01 -0.03 0.00 | 0.00 0.00 | -1.44 -1.44", "O5 | -0.08 0.14 0.01 | -0.04 0.06 0.05 | 0.06 0.00 | -1.48 -1.49", "O6 | 2.89 0.46 -1.04 | -0.01 -0.03 0.00 | 0.05 0.00 | -1.36 -1.37", "O7 | -0.84 2.43 2.19 | 0.00 0.01 0.00 | 0.00 0.00 | -1.47 -1.47", "Hf1 | 0.72 -1.40 1.29 | -0.02 0.00 -0.07 | 0.13 0.00 | 2.73 2.73", "O8 | -0.43 2.69 -0.36 | 0.03 0.03 -0.01 | 0.00 0.00 | -1.44 -1.43", "O9 | 1.90 -3.02 0.60 | -0.01 0.00 0.03 | 0.06 0.00 | -1.35 -1.36", "O10 | -0.41 -2.50 -0.34 | -0.21 -0.11 0.07 | 0.04 0.00 | -1.41 -1.40", "O11 | 2.49 -0.38 1.57 | -0.01 -0.01 -0.02 | 0.01 0.00 | -1.36 -1.36", "Hf2 | 1.17 -3.63 -1.30 | 0.00 0.15 0.04 | 0.02 0.00 | 2.77 2.71", "Hf3 | -1.07 -1.00 -1.69 | 0.10 -0.03 0.04 | 0.02 0.00 | 2.76 2.72", "O12 | 0.09 -5.17 -0.13 | -0.01 -0.01 0.01 | 0.00 0.00 | -1.41 -1.41", "Hf4 | -1.46 -4.05 0.86 | -0.02 -0.03 0.03 | 0.00 0.00 | 2.77 2.76", "O13 | 0.52 -5.11 -2.72 | -0.01 0.04 0.01 | 0.00 0.00 | -1.41 -1.41"]}, "curves_in_HSE06": {"columns": "x | Q in u½Å | the cell's energy in eV above its own minimum, of Al_Hf–H_i(-1) | of Al_Hf–H_i(-2). Brackets mark a point that the curve leaves out, as one charge's electrons are changing their state there or before it, and a dash one that wasn't obtained.", "points": ["-1.32 | -4.85 | 2.566 | (6.100)", "-0.97 | -3.56 | 1.398 | (4.757)", "-0.65 | -2.38 | 0.612 | 3.620", "-0.33 | -1.20 | 0.149 | 2.609", "0.00 | 0.00 | 0.000 | 1.689", "0.17 | 0.61 | 0.037 | 1.256", "0.33 | 1.22 | 0.146 | 0.861", "0.50 | 1.84 | 0.327 | 0.519", "0.67 | 2.45 | 0.582 | 0.246", "0.83 | 3.06 | 0.915 | 0.066", "1.00 | 3.67 | 1.332 | 0.000", "1.25 | 4.58 | 2.119 | 0.169", "1.46 | 5.36 | (2.948) | 0.627", "1.67 | 6.12 | – | 1.426", "1.87 | 6.88 | – | 2.628"]}, "host_crystal": {"primitive_cell_Å": ["5.1136 0.0000 -0.0068", "0.0000 5.1816 0.0000", "-0.8647 0.0000 5.2237"], "supercell_matrix": [[-1, 2, -1], [1, 2, 1], [2, -1, -1]], "nearest_image_Å": 12.4, "means_over_directions_in_r²SCAN": {"optical_permittivity": 4.55, "static_permittivity": 17.6, "mean_longitudinal_optical_phonon_meV": 83}, "masses_of_one_band_and_valley_in_HSE06": {"electron": {"density_of_states": 1.6, "harmonic_mean": 1.3}, "hole": {"density_of_states": 3.1, "harmonic_mean": 2.7}}}, "notes_on_the_results": {"notes_with_values_in_HSE06_unless_they_name_another_method": ["This Al_Hf–H_i(-1) lies 0.45 eV above the lowest that was found at that charge, and so is metastable. The level between the two charges' lowest states is at 3.18 eV from the valence band's edge.", "In Al_Hf–H_i(-1) the parts have moved apart.", "In HSE06, DD-r²SCAN, HISS and r²SCAN an atom moves by over 0.6 Å, so one straight vibration describes the change only roughly."]}, "run_times": ["HSE06 relaxation and search for lower electronic states in our DFT code, 4 runs (145 atoms): 33 to 40 s each on one H200.", "HSE06 in our DFT code: both charges' relaxations, the points of both curves, and the searches for lower electronic states (145 atoms): 255 s on one H200.", "HSE06 relaxation of the perfect supercell, and band edges in the primitive cell, in our DFT code (144 atoms): 19 s on one H200.", "HSE06 electron–phonon couplings with the band edges in our DFT code (145 atoms): 169 s on one H200.", "DD-r²SCAN in our DFT code: both charges' relaxations, the points of both curves, and the searches for lower electronic states (145 atoms): 321 s on one H200.", "DD-r²SCAN relaxation of the perfect supercell, and band edges in the primitive cell, in our DFT code (144 atoms): 17 s on one H200.", "HISS in our DFT code: both charges' relaxations, the points of both curves, and the searches for lower electronic states (145 atoms): 380 s on one H200.", "HISS relaxation of the perfect supercell, and band edges in the primitive cell, in our DFT code (144 atoms): 49 s on one H200.", "r²SCAN in our DFT code: both charges' relaxations, the points of both curves, and the searches for lower electronic states (145 atoms): 682 s on 32 vCPUs (AMD EPYC).", "r²SCAN relaxation of the perfect supercell, and band edges in the primitive cell, in our DFT code (144 atoms): 20 s on 32 vCPUs (AMD EPYC)."]}